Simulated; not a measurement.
{"formula": "Al4C3", "space_group": "R-3m", "property": "point defect", "of": {"defect": "Mg on Al's site", "site": ["Al", "6c", 0, 0, 0.2935]}, "method": {"name": "HSE06 supercell at one k-point, with the atoms held where r²SCAN left them after a search in PBEsol, and corrected for its size", "program": "VASP 6.6.1, with our DFT code for the band gap and the permittivities, and pydefect 0.10.1 for the correction", "known_error": "Only two deep acceptors' levels were checked, which were 0.06 and 0.13 eV deeper than measured."}, "notes": ["Only the nearest neighbours are listed, so longer bonds may be left out.", "A shallow level's depth isn't the hybrid's own, since the model takes its mass and permittivity from the study in r²SCAN.", "The remaining notes are on the crystal's structure and ground state.", "The gap in r²SCAN is typically 20 to 30% too narrow, by our tests."], "caution": "Some of these results are doubtful; see the notes after them.", "structure": {"cell": {"a": 3.337, "c": 24.948}, "sites": [["Al", "6c", 0, 0, 0.1301], ["Al", "6c", 0, 0, 0.2935], ["C", "3a", 0, 0, 0], ["C", "6c", 0, 0, 0.2168]], "relaxed_in": "r²SCAN", "starting_structure": "a measured one from the Crystallography Open Database"}, "values": {"host_band_gap_eV": 2.16, "stable_charges": [0, -1], "transition_levels": [{"charges": "0/-1", "above_valence_band_eV": 0.09, "below_conduction_band_eV": 2.07, "kind": "shallow acceptor"}]}, "ground_state": {"method": "r²SCAN", "program": "our DFT code", "energy_above_hull_meV_per_atom": 0, "magnetic_order": "none"}, "notes_on_the_results": {"notes": ["Charges from +1 to −1 were calculated, in a supercell of 63 atoms whose images lie 9.8 Å apart. There, at one k-point, VASP relaxed seven defect structures with PBEsol, and then, with r²SCAN, the best at each charge that the defect held. A relaxation stops, often at its first step in the second functional, once it is predicted to gain under 4 meV more in the first or 8 meV in the second, and that gain is counted. One that runs out of steps may have up to 50 meV left. The size correction (after Kumagai and Oba) uses a static permittivity of 15.3 to 17.1 by axis. Of two sites it is on the one that is lowest at a charge of −1, by 1.64 eV in PBEsol. Its other charges were started only there, and on another site its levels may differ.", "VASP then ran HSE06 on two of the defect's structures and on the perfect cell, with the atoms held. Those are the states that were stable in r²SCAN or might become so, and the hybrid hasn't tested any other charge. The valence-band top is the perfect cell's highest level, moved by r²SCAN's step from its k-point to the true top, and the gap of 2.2 eV is HSE06's by our DFT code.", "As the Fermi level rises through the gap, the defect's charge goes from 0 to −1. (0/−1) is shallow: no deeper state of its hole was found, and a hydrogen-like model with a calculated band mass of 1.7 free-electron masses binds it by roughly 0.092 eV. No positive state was found to be stable in the gap.", "Counting from the valence-band top, the study from r²SCAN's energies, in the same gap, has (0/−1) shallow, about 0.092 eV from its own band's edge by a hydrogen-like model.", "At a charge of −1, it has 4 C at 2.02 to 2.28 Å, where Al had 4 C at 1.91 to 2.17 Å.", "In HSE06 some of the charge is in a band at a charge of 0, so that state is left out.", "These further numbers aren't settled. A state at a charge of 0 isn't counted, since some of the charge is in a band. If it is counted, then by HSE06's own states, at 0 and −1, (0/−1) lies 0.17 eV above the valence-band top. The energy of so spread a hole depends on the cell. At its one k-point, the perfect crystal's highest filled level lies 0.19 eV below the valence-band top, and the hole gains up to 0.18 eV by exchange with itself."]}, "run_times": {"this_property": ["Our DFT code, r²SCAN single point (7 atoms, 121 k-points): 3 s on 4 vCPUs (AMD EPYC).", "Our DFT code, HSE06 single point with band energies (7 atoms, 121 k-points, bands at 3 k-points): 17 s on 16 vCPUs (AMD EPYC).", "Our DFT code, r²SCAN single point with band energies (7 atoms, 432 k-points, bands at 4 k-points): 2 s on 4 vCPUs (AMD EPYC).", "Our DFT code, r²SCAN DFPT Γ-point phonons, permittivity and Born charges with their ground state (7 atoms, 256 k-points, 256-point k-mesh for the field's response in a reduced basis): 94 s on 16 vCPUs (Intel Xeon).", "pydefect, finite-size charge corrections, 9 runs: 2 to 3 s each on 4 vCPUs, summing to 20 s.", "Its runs, timed or not, include those on the perfect crystal, and the semilocal search for the defect's structures."]}}